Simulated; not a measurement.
{"formula": "Cs2MoI4Cl2", "space_group": "P-1", "property": "refractive index and optical absorption", "method": {"name": "r²SCAN+U+rVV10 by independent particles, moved to HSE06's gap, without excitons, local fields, phonons or spin–orbit coupling", "program": "dft", "known_error": "We have no test on magnets, and in our tests on 54 other crystals with direct gaps over 1.2 eV, it missed the refractive index measured below the gap by 3% on average."}, "notes": ["In a magnet one shift for all transitions is crude, and those within an ion's own shell, which colour many such crystals, are missing. If p, d or f levels of I form a band edge, spin–orbit coupling mixes them, which can brighten a weak or forbidden transition, though not one that parity forbids, and can shrink the spread between polarisations.", "Spin–orbit coupling, which is left out, may change the gap and this spectrum.", "The onsets share the error of HSE06's gap. In our one test on a magnet of a 4d or 5d metal HSE06's gap was about 2 eV wider than the measured one, and in 44 magnetic insulators of 3d metals it missed by 0.7 eV on average.", "Coordinates of k are in the reciprocal axes of the conventional cell.", "The remaining notes are on the crystal's structure and ground state.", "r²SCAN+U+rVV10 can choose the wrong magnetic order, or give one to a crystal that really has none.", "With a U, an order of the d orbitals can distort a crystal far more than it really does."], "caution": "Some of these results are doubtful; see the notes after them.", "structure": {"cell": {"a": 6.362, "b": 7.386, "c": 7.797, "alpha": 70.47, "beta": 82.85, "gamma": 81.53}, "sites": [["Cs", "2i", 0.2508, 0.2726, 0.3962], ["Mo", "1a", 0, 0, 0], ["I", "2i", 0.1918, 0.3501, 0.9004], ["I", "2i", 0.2788, 0.8122, 0.2798], ["Cl", "2i", 0.2389, 0.8798, 0.7789]], "relaxed_in": "r²SCAN+U+rVV10 (U = 2.7 eV on Mo)", "starting_structure": "a calculated one from the Alexandria database"}, "values": {"refractive_index_at_long_wavelengths": 2.96, "electronic_permittivity": 9.88, "refractive_index_at_589_nm": 1.9, "refractive_index_at_589_nm_by_polarisation": {"at 49° from a": 1.34, "at 35° from c": 2.14, "at 31° from b": 2.21}, "birefringence_at_long_wavelengths": 2.325, "birefringence_at_589_nm": 0.872, "abbe_number": null, "onset_of_direct_absorption_at_1_per_μm_eV": 0.43, "onset_above_band_gap_eV": 0.1, "onset_of_direct_absorption_at_10_per_μm_eV": 0.69, "direct_absorption_at_589_nm_per_μm": 2.5, "efficiency_of_an_ideal_solar_cell_0.5_μm_thick_by_direct_absorption_percent": 6.0}, "ground_state": {"method": "r²SCAN+U+rVV10", "program": "dft", "energy_above_hull_meV_per_atom": 92, "magnetic_order": "ferromagnetic", "kind_of_order_is_decided_in_this_method": false}, "notes_on_the_results": {"notes": ["Every transition is moved down by 0.04 eV, which makes the least direct gap 0.42 eV, as in HSE06. The band gap in HSE06 is 0.33 eV, and without phonons nothing is absorbed between the two.", "The transition across r²SCAN+U+rVV10's least direct gap, at the zone-boundary point k = (0, 0, 0.5), is weak: its Kane energy 2|p|²/m is 0.72 eV, as a mean over polarisations. No transition at that point up to 3.0 eV higher has a mean Kane energy of 1 eV.", "Some polarisation reaches 1 per μm at 0.42 eV, and at 1.11 eV all of them do, a spread of 0.69 eV. The first polarisation lies at 47° from a and the last at 30° from c, 80° apart.", "Up to 7 eV, the mean ε₂, smoothed by 0.1 eV, has peaks of 12 at 0.7 eV, 0.53 at 2.2 eV and 3.0 at 5.0 eV.", "Light of 589 nm lies above the direct gap, so the index there is the real part of a complex one, which we haven't tested and which can change fast with the wavelength. The mean index rises by 0.3414 from 656 to 486 nm, for an Abbe number of 2.6, which doesn't count, since the crystal absorbs at or near those wavelengths.", "The mean indices, the absorption, its onsets and the efficiency are from n and k averaged over the three principal polarisations, whose permittivities are the eigenvalues of the complex tensor. The electronic permittivity is the mean of those eigenvalues in the static limit, and so needn't be the mean index squared. At 589 nm the three polarisations have indices of 1.34, 2.14 and 2.21, and coefficients 4πk/λ of 3.4, 0.90 and 3.2 per μm. The onsets that are given for single polarisations are for linear ones, which needn't be these. Where the polarisations differ much, a real film or powder can be far from their mean, depending on its grains' size and orientation.", "Sunlight (AM1.5G) offers 68.5 mA/cm² above the band gap of 0.33 eV, of which a film 500 nm thick on a mirror, with no reflection at its front, absorbs 65.5 by direct transitions. With only the radiative loss of a perfect absorber with that gap, a film's efficiency would be 6.0%.", "Where absorption is strong near so narrow a direct gap, a small error in that gap changes the index greatly, even at long wavelengths. So the index, the permittivity and any birefringence may be far off.", "The remaining notes are on the crystal's structure and ground state.", "The crystal's relaxation began in space group C2/m with 9 atoms in the primitive cell, and didn't keep that symmetry.", "The magnetic order is undecided, since the lowest states are too close to rank with confidence.", "The gap depends on the order: in r²SCAN+U+rVV10 and on the same k-points, another state, with opposed spins and no net moment, has a gap that is 0.08 eV wider.", "The gap in r²SCAN+U+rVV10 may be too narrow, but a U on Mo or W can also open a gap in a crystal that is really a metal."]}, "run_times": {"this_property": ["HSE06 single point with band energies, 2 runs (9 atoms, 24 k-points, bands at 8 k-points, spin-polarised): 61 to 64 s each on 16 vCPUs (Intel Xeon).", "PBEsol+U single point, 6 runs (9 atoms, 8 k-points, spin-polarised): 11 to 17 s each on 4 vCPUs (Intel Xeon), summing to 85 s.", "PBEsol+U search for the lowest filling of the orbitals (9 atoms, 8 k-points, spin-polarised, light settings): 11 s on 4 vCPUs (Intel Xeon).", "r²SCAN+U+rVV10 single point with independent-particle optics (9 atoms, 120 k-points, 60-point k-mesh for the optics, 121 bands, k·p interpolation between the k-points, spin-polarised): 34 s on 16 vCPUs (AMD EPYC).", "r²SCAN+U+rVV10 single point with independent-particle optics (9 atoms, 120 k-points, 1 k-point for the optics, 18 empty bands, spin-polarised): 76 s on 16 vCPUs (Intel Xeon).", "Together these used 69 vCPU-minutes."]}}